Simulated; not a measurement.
{"property": "hyperfine couplings of a paramagnetic defect, as ESR and ENDOR would see them", "host": "diamond", "formula": "C", "defect": "Ge on a site of C next to an interstitial C", "symbol": "Ge_C–C_i", "charge": 1, "spin_S": "1/2", "method": "Every coupling is calculated by DFT, and not measured, in the plane-wave PAW program VASP 6.6.1 (a patched build), with the tensors as in Szász, Hornos, Marsman and Gali (Phys. Rev. B 88, 075202). Each is under its method's name: the screened hybrid HSE06; DD-PBE0, an unscreened hybrid with a share of 1/ε∞ = 0.173 of exact exchange (with ε∞ from r²SCAN in our DFT code); the meta-GGA r²SCAN; or the GGA PBEsol. With less exact exchange a trapped carrier tends to spread further. The cell has 216 sites, on r²SCAN's lattice from our DFT code, with the Γ point alone, a cutoff of 400 eV and the PAW files C and Ge_d_GW. The starting structure and the spin came from an earlier search over sites, shapes and spins, in r²SCAN and HSE06 in our DFT code. HSE06 relaxed it at that spin, aiming at forces under 0.05 eV/Å. Each method was then made self-consistent at that one structure and spin, from HSE06's orbitals. The contact term includes VASP's perturbative term for the core's polarisation at C, which VASP finds with a GGA's potential in every method. It leaves out the frozen core's polarisation at Ge. The calculation is scalar-relativistic, with no spin–orbit coupling, and so has no g shift and no orbital term. It has no vibrations either. Nuclear spins, moments and abundances are from EasySpin's table, after Stone (IAEA INDC(NDS)-0658 and 0650).", "lab_check": "For nuclei other than transition-metal guests' own, the method passed its check against 73 measured couplings of 45 centres: HSE06's median error in a coupling's size was 7%, with 65 within 30%. DD-PBE0's was 7%, r²SCAN's 10% and PBEsol's 19%. HSE06's median error in 16 measured quadrupole couplings' sizes was 8%, and 58 of 71 centres had the point group of their source's model. Signs weren't checked, and many of the measured values were read from abstracts or from others' tables. Another 8 measured centres have no finished calculation.", "known_error": "In tests in HSE06 on a few centres, the largest coupling of the atom with the most spin changed by up to 7% in a cell twice as large (5 centres, in SiC, AlN, Si₃N₄ and HfO₂), by up to 3% with a higher cutoff and finer grids (9 centres), and by under 1% when relaxed further (10). In the first two of those tests, weaker couplings changed by up to 11% and 6%. All of those were at the Γ point. For five more centres in smaller cells of InGaZnO₄, In₂O₃ and ZnO, three of them at a mean-value point, the higher cutoff and finer grids changed none by over 4%. In narrower gaps the spin reaches further, and the errors are larger: for Se⁺ in Si, in PBEsol, 512 sites on a mesh changed the nearest Si's coupling by about 20%, and a weaker one by over a factor of two. Each PAW file was tested on a few small radicals or free ions, against all-electron X2C in PySCF in the same functional, with the coupling's operator by our own code. Each isotope below has VASP's error in a for the worst test with s-like spin, and for the worst with pure p or d spin, whose a comes from polarisation alone, where there was such a test. Those errors are percentages of the all-electron HSE06 value, and a positive one lies on the side away from zero. With p or d spin, much of r²SCAN's and PBEsol's difference from HSE06 in a is this error in the core's treatment, so b and the atoms' spins compare the functionals more fairly. The field gradients weren't tested in that way. Quadrupole couplings of B, Zn, Ga, Ge and In may be somewhat off. Searching 61 defects again, with three times the random moves, found a lower state at 7 of their 183 stable charges (4%).", "definitions": "Couplings are for H = S·A·I, with the state's whole spin S, and include the sign of the isotope's magnetic moment. The isotropic part a is the contact term. The axial part b is half of the dipolar principal value of largest size, so an axial tensor has a + 2b along its axis and a − b across it. At g = 2, 28.0 MHz splits a line by 1 mT. Vzz is the electric field gradient's principal value of largest size, and η is |Vxx − Vyy|/|Vzz|. In the methods other than HSE06, b and Vzz are from the principal values whose axes lie nearest to HSE06's. An atom's spin is the net spin, in electrons, of all the space that is nearer to it than to any other atom, so a vacancy's is shared among its neighbours. The parts by angular momentum are those within its PAW sphere, which misses much of a diffuse orbital and can take in some of a neighbour's. Places are in Å from the defect's middle. They and the axes are in the Cartesian frame of the primitive cell below. A small v is a vacancy.", "structure_in_HSE06": {"in_words": "One Ge lies on a 4-fold site of C, with 4 C at 1.78 to 1.82 Å. One C lies 0.67 Å from a 4-fold site of C, with 3 C at 1.30 to 1.39 Å. Those two atoms are 2.64 Å apart. Of the host's other atoms, these have drawn apart: C–C from 1.54 to 2.30 Å and C–C from 1.54 to 2.13 Å.", "atoms_as_element_x_y_z_spin": ["C 0.65 -0.65 0.68 0.11", "Ge -1.15 0.02 -1.14 0.01", "C 0.50 0.63 0.46 0.52", "C 1.58 -1.08 1.57 0.02", "C -0.26 -1.26 -0.19 0.08", "C -2.23 1.05 -0.17 0.01", "C -0.17 1.05 -2.22 0.01", "C -2.20 -1.00 -2.20 0.03", "C 0.57 -1.87 2.42 0.00"]}, "spin_on_all_atoms_by_element": {"HSE06": {"C": 0.99, "Ge": 0.01}, "DD-PBE0": {"C": 0.99, "Ge": 0.01}, "r²SCAN": {"C": 0.99, "Ge": 0.01}, "PBEsol": {"C": 0.99, "Ge": 0.01}}, "isotopes": {"¹³C": {"I": "1/2", "γ/2π_MHz/T": 10.708, "natural_abundance_percent": 1.07, "tests_on_radicals": {"with s-like spin": {"all_electron_a_in_HSE06_MHz": 288, "VASP's_error_percent": {"HSE06": 1, "r²SCAN": 9, "PBEsol": 5}}, "with pure p spin": {"all_electron_a_in_HSE06_MHz": 83.2, "VASP's_error_percent": {"HSE06": 5, "r²SCAN": 40, "PBEsol": 19}}, "VASP's_error_in_b_in_HSE06_percent": 3}}, "⁷³Ge": {"I": "9/2", "γ/2π_MHz/T": -1.49, "Q_barn": -0.19, "natural_abundance_percent": 7.73, "tests_on_radicals": {"with s-like spin": {"all_electron_a_in_HSE06_MHz": -209, "VASP's_error_percent": {"HSE06": -3, "r²SCAN": -4, "PBEsol": 0}}, "with pure p spin": {"all_electron_a_in_HSE06_MHz": -60.2, "VASP's_error_percent": {"HSE06": -12, "r²SCAN": -18, "PBEsol": 1}}, "VASP's_error_in_b_in_HSE06_percent": -1}}}, "about_the_shells": "No symmetry was imposed on the runs. The approximate point group has those of the crystal's operations that keep the nearby atoms within 0.07 Å (0.2 Å in a flexible network, if its bonds match), and the main spins and their couplings within 15%, in HSE06 or on a mesh if one was run. Spins and tensors are averaged over it, since the supercell and its k-point often have less symmetry than the defect. Where they split like nuclei by more than that, the group found is too low. A shell is the nuclei of one element that lie about as far from the defect's middle and whose principal values match within about 5% of the largest, by symmetry or by chance. Its values are their mean, and its place, neighbours and axis are those of one of them. Only the defect's own atoms, those with the most spin and the most strongly coupled are given, and none that lies nearly as close to the defect's image in the next cell. The values are for one frozen structure, whose spin can be gathered on fewer atoms than ESR finds. A real centre that hops or tunnels between like distortions shows their average, and one on another of the host's sites may differ.", "approximate_point_group": "C1", "shells": [{"nucleus": "¹³C", "count": 1, "role": "the defect's own and the one with the most spin in HSE06", "place_Å": "0.50 0.63 0.46", "neighbours": "3 C at 1.30 to 1.44 Å", "spin_on_each_atom": {"HSE06": 0.523, "DD-PBE0": 0.476, "r²SCAN": 0.499, "PBEsol": 0.342}, "spin_in_its_sphere_in_HSE06": {"s": 0.026, "p": 0.334}, "isotropic_a_MHz": {"HSE06": 109, "DD-PBE0": 92.9, "r²SCAN": 141, "PBEsol": 53.4}, "core's_part_of_a_in_HSE06_MHz": -72.7, "axial_b_MHz": {"HSE06": 62.7, "DD-PBE0": 57.5, "r²SCAN": 61.4, "PBEsol": 40.6}, "principal_values_in_HSE06_MHz": [234, 47.7, 44.6], "axis_of_b_in_HSE06": "0.73 0.18 0.66"}, {"nucleus": "¹³C", "count": 1, "role": "the defect's own", "place_Å": "0.65 -0.65 0.68", "from_the_nearest_atom_with_the_most_spin_Å": 1.3, "neighbours": "3 C at 1.30 to 1.39 Å", "spin_on_each_atom": {"HSE06": 0.11, "DD-PBE0": 0.153, "r²SCAN": 0.203, "PBEsol": 0.25}, "spin_in_its_sphere_in_HSE06": {"s": 0.001, "p": 0.062}, "isotropic_a_MHz": {"HSE06": -6.83, "DD-PBE0": 0.3, "r²SCAN": 37.4}, "core's_part_of_a_in_HSE06_MHz": -14.0, "axial_b_MHz": {"HSE06": 13.0, "DD-PBE0": 18.2, "r²SCAN": 24.9, "PBEsol": 30.1}, "principal_values_in_HSE06_MHz": [-22.0, 19.1, -17.6], "axis_of_b_in_HSE06": "0.86 0.08 -0.51"}, {"nucleus": "⁷³Ge", "count": 1, "role": "the defect's own", "place_Å": "-1.15 0.02 -1.14", "from_the_nearest_atom_with_the_most_spin_Å": 2.38, "neighbours": "4 C at 1.78 to 1.82 Å", "spin_on_each_atom": {"HSE06": 0.009, "DD-PBE0": 0.01, "r²SCAN": 0.006, "PBEsol": 0.012}, "spin_in_its_sphere_in_HSE06": {"s": -0.001, "p": -0.011, "d": 0.02}, "isotropic_a_MHz": {"HSE06": 4.22, "DD-PBE0": 2.99, "r²SCAN": 3.68, "PBEsol": -0.23}, "axial_b_MHz": {"HSE06": -0.39, "DD-PBE0": -0.34, "r²SCAN": -0.51, "PBEsol": -0.15}, "principal_values_in_HSE06_MHz": [4.97, 4.25, 3.44], "quadrupole_coupling_eQVzz/h_MHz": {"HSE06": -28.4, "DD-PBE0": -28.9, "r²SCAN": -27.7, "PBEsol": -30.1}, "η_in_HSE06": 0.13}, {"nucleus": "¹³C", "count": 1, "place_Å": "-0.26 -1.26 -0.19", "from_the_nearest_atom_with_the_most_spin_Å": 2.13, "neighbours": "3 C at 1.39 to 1.50 Å and 1 Ge at 1.82 Å", "spin_on_each_atom": {"HSE06": 0.078, "DD-PBE0": 0.071, "r²SCAN": 0.065, "PBEsol": 0.06}, "spin_in_its_sphere_in_HSE06": {"s": 0.012, "p": 0.047}, "isotropic_a_MHz": {"HSE06": 82.0, "DD-PBE0": 72.5, "r²SCAN": 75.6, "PBEsol": 49.5}, "core's_part_of_a_in_HSE06_MHz": -8.58, "axial_b_MHz": {"HSE06": 9.85, "DD-PBE0": 9.22, "r²SCAN": 9.54, "PBEsol": 7.51}, "principal_values_in_HSE06_MHz": [102, 74.2, 70.0], "axis_of_b_in_HSE06": "0.10 0.99 -0.11"}, {"nucleus": "¹³C", "count": 1, "place_Å": "2.40 1.88 0.57", "from_the_nearest_atom_with_the_most_spin_Å": 2.28, "neighbours": "4 C at 1.50 to 1.56 Å", "spin_on_each_atom": {"HSE06": 0.04, "DD-PBE0": 0.038, "r²SCAN": 0.039, "PBEsol": 0.034}, "spin_in_its_sphere_in_HSE06": {"s": 0.005, "p": 0.024}, "isotropic_a_MHz": {"HSE06": 33.5, "DD-PBE0": 30.5, "r²SCAN": 34.9, "PBEsol": 21.9}, "core's_part_of_a_in_HSE06_MHz": -4.68, "axial_b_MHz": {"HSE06": 5.24, "DD-PBE0": 5.09, "r²SCAN": 5.16, "PBEsol": 4.39}, "principal_values_in_HSE06_MHz": [44.0, 28.5, 28.0], "axis_of_b_in_HSE06": "0.65 0.58 0.50"}, {"nucleus": "¹³C", "count": 2, "place_Å": "-1.30 1.94 0.62", "from_the_nearest_atom_with_the_most_spin_Å": 2.24, "neighbours": "4 C at 1.47 to 1.58 Å", "spin_on_each_atom": {"HSE06": 0.022, "DD-PBE0": 0.022, "r²SCAN": 0.02, "PBEsol": 0.021}, "spin_in_its_sphere_in_HSE06": {"s": 0.004, "p": 0.013}, "isotropic_a_MHz": {"HSE06": 26.4, "DD-PBE0": 24.2, "r²SCAN": 25.8, "PBEsol": 17.9}, "core's_part_of_a_in_HSE06_MHz": -2.12, "axial_b_MHz": {"HSE06": 3.22, "DD-PBE0": 3.17, "r²SCAN": 3.42, "PBEsol": 2.85}, "principal_values_in_HSE06_MHz": [32.9, 23.6, 22.8], "axis_of_b_in_HSE06": "0.70 -0.60 0.39"}, {"nucleus": "¹³C", "count": 1, "place_Å": "0.57 1.86 2.38", "from_the_nearest_atom_with_the_most_spin_Å": 2.28, "neighbours": "4 C at 1.52 to 1.56 Å", "spin_on_each_atom": {"HSE06": 0.022, "DD-PBE0": 0.018, "r²SCAN": 0.017, "PBEsol": 0.012}, "spin_in_its_sphere_in_HSE06": {"s": 0.004, "p": 0.012}, "isotropic_a_MHz": {"HSE06": 25.6, "DD-PBE0": 22.3, "r²SCAN": 25.2, "PBEsol": 14.8}, "core's_part_of_a_in_HSE06_MHz": -2.1, "axial_b_MHz": {"HSE06": 2.93, "DD-PBE0": 2.53, "r²SCAN": 2.44, "PBEsol": 1.78}, "principal_values_in_HSE06_MHz": [31.5, 23.0, 22.3], "axis_of_b_in_HSE06": "0.43 0.63 0.65"}, {"nucleus": "¹³C", "count": 1, "place_Å": "-2.20 -1.00 -2.20", "from_the_nearest_atom_with_the_most_spin_Å": 4.12, "neighbours": "3 C at 1.52 Å and 1 Ge at 1.81 Å", "spin_on_each_atom": {"HSE06": 0.026, "DD-PBE0": 0.024, "r²SCAN": 0.021, "PBEsol": 0.022}, "spin_in_its_sphere_in_HSE06": {"s": 0.003, "p": 0.017}, "isotropic_a_MHz": {"HSE06": 16.4, "DD-PBE0": 15.0, "r²SCAN": 15.9, "PBEsol": 11.7}, "core's_part_of_a_in_HSE06_MHz": -3.52, "axial_b_MHz": {"HSE06": 3.39, "DD-PBE0": 3.23, "r²SCAN": 2.86, "PBEsol": 2.94}, "principal_values_in_HSE06_MHz": [23.2, 13.1, 13.0], "axis_of_b_in_HSE06": "0.59 0.50 0.64"}], "agreement_between_methods": {"about": "Each is against HSE06. The overlap is 1 − Σ|s − s′|/Σ(|s| + |s′|) over all atoms, and is 1 where their spins are the same. The counts and the mean are over the shells above that have a principal value of 5 MHz or more in HSE06, and the mean is of the changes' sizes, in the principal value whose axis lies nearest to that of HSE06's largest.", "DD-PBE0": {"overlap_of_the_atoms'_spins": 0.93, "shells_with_the_same_sign_of_a": "6 of 7", "same_strongest_shell": true, "mean_change_in_the_largest_principal_value_percent": 10}, "r²SCAN": {"overlap_of_the_atoms'_spins": 0.9, "shells_with_the_same_sign_of_a": "6 of 7", "same_strongest_shell": true, "mean_change_in_the_largest_principal_value_percent": 27}, "PBEsol": {"overlap_of_the_atoms'_spins": 0.76, "shells_with_the_same_sign_of_a": "6 of 7", "same_strongest_shell": true, "mean_change_in_the_largest_principal_value_percent": 30}}, "host_crystal": {"space_group": "Fd-3m", "primitive_cell_Å": ["0.0000 1.7799 -1.7799", "-1.7799 -1.7799 0.0000", "0.0000 1.7799 1.7799"], "supercell_matrix": [[-3, 0, 3], [-3, 0, -3], [-3, -6, -3]], "nearest_image_Å": 10.7}, "run_times": ["a rough start in PBEsol or PBEsol+U, an HSE06 relaxation, and the couplings in HSE06 and then in the three other methods, in VASP (217 atoms): 5,165 s on 16 vCPUs (AMD EPYC)."]}